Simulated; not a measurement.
{"formula": "Li5Cr2O8", "space_group": "P-1", "property": "magnetic ground state among collinear orders", "method": {"name": "r²SCAN+U (U = 1 eV on Cr)", "program": "dft", "known_error": "On oxides and halides with a U in our tests, it told rightly whether a magnet has a net moment or is an antiferromagnet in 158 of 184, missed measured ordered moments by 0.3 μB on average, and gave an order to 10 of 11 that really have none. Its competing phases and elements may have used any of our builds. Put on one zero, their energies agreed within 0.13 meV per atom in nine of ten, but about one magnetic run in fifty ended in another state."}, "notes": ["The moments are spins alone, and a site's is that within a sphere whose radius is about 0.4 of its atom's shortest bond.", "The polarisation is averaged over about 0.1 eV."], "caution": "Some of these results are doubtful; see the notes after them.", "values": {"magnetic_order": "ferromagnetic", "kind_of_order_is_decided_in_this_method": false, "net_moment_μB_per_formula_unit": 1.0, "magnetisation_T": 0.067, "site_moments_μB": {"Cr": 0.45}, "spin_polarisation_at_fermi_level_percent": 100, "whole_band_gap_of_the_insulating_spin_eV": 3.37, "list_of_orders": [{"order": "spins opposed in none of the Cr–Cr pairs at 3.92 Å, all at 4.31 Å and none at 4.93 Å", "energy_meV_per_magnetic_atom": -25}, {"order": "spins opposed in none of the Cr–Cr pairs at 3.92 Å, none at 4.31 Å and all at 4.93 Å", "energy_meV_per_magnetic_atom": -24}, {"order": "spins opposed in none of the Cr–Cr pairs at 3.92 Å, all at 4.31 Å and all at 4.93 Å", "energy_meV_per_magnetic_atom": -21}, {"order": "spins opposed in all of the Cr–Cr pairs at 3.92 Å, none at 4.31 Å and all at 4.93 Å", "energy_meV_per_magnetic_atom": -13.7}, {"order": "parallel spins", "energy_meV_per_magnetic_atom": 0}]}, "structure": {"cell": {"a": 5.174, "b": 5.214, "c": 7.766, "alpha": 70.68, "beta": 85.51, "gamma": 61.81}, "sites": [["Li", "1a", 0, 0, 0], ["Li", "2i", 0.2118, 0.3437, 0.1757], ["Li", "2i", 0.2472, 0.9932, 0.527], ["Cr", "2i", 0.3666, 0.3443, 0.7675], ["O", "2i", 0.1072, 0.6919, 0.6364], ["O", "2i", 0.2003, 0.2525, 0.9524], ["O", "2i", 0.3447, 0.6335, 0.1781], ["O", "2i", 0.4751, 0.078, 0.6628]], "relaxed_in": "r²SCAN+U (U = 1 eV on Cr)", "starting_structure": "a calculated one from the Alexandria database"}, "ground_state": {"method": "r²SCAN+U", "program": "dft", "energy_above_hull_meV_per_atom": 47}, "notes_on_the_results": {"notes": ["By their coarse meshes of k-points, the list's energies can be several meV off.", "The crystal's relaxation moved far from the starting structure.", "The crystal's relaxation began in space group P1 with 15 atoms in the primitive cell, and ended within 0.03 Å of the higher symmetry of space group P-1.", "The magnetic order is undecided, since the lowest states are too close to rank with confidence. One of them has opposed spins and no net moment, and the values are for another.", "This is the lowest state found from 27 collinear starts. The list's distances and energies, per Cr, are from rougher runs with fewer k-points, on the structure relaxed from parallel spins. With the two compared states relaxed and with the full k-points, the best other state lies 3.7 meV per Cr higher. The list leaves out further states, from −9.5 up.", "The rougher runs and the final ones disagree by far more than their k-points explain, so they probably reached different fillings of the orbitals. So the differences from parallel spins in the list aren't couplings of the spins, and the order is in doubt.", "The electrons with a U may settle in several states, and this is the lowest that a search found in this cell.", "It is a half-metal, with its gap in the minority spin.", "The crystal comes out as a metal with its U, which suits insulators: a U favours moments, and an order of charges or orbitals that would open a gap can be missed."]}}